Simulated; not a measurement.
{"formula": "SmCrS3", "space_group": "Pnma", "property": "lattice thermal conductivity", "of": {"temperature_K": 300}, "method": {"name": "the phonons' Boltzmann equation with three-phonon, four-phonon and isotope scattering but none by spins, and wave-like tunnelling between branches, on forces from r²SCAN", "program": "Our DFT code, phono3py 4.13 and FourPhonon 1.3, with our own scripts for the force constants", "known_error": "In our test of r²SCAN near 300 K on 44 crystals that are bonded in three dimensions, it lay typically 13% above single crystals' measured values and 50% above polycrystals', and one in ten was off by a factor of 2. None of those was a metal or a magnet, or held hydrogen."}, "notes": ["The conductivity is a mean over directions, for the perfect lattice as it is at 0 K, whether or not that survives to this temperature.", "The force constants were fitted to the forces in 70 randomly displaced supercells, with Born charges found by perturbation theory in our DFT code with PBEsol+U, on the crystal as relaxed in that, with a U of 2.8 eV on Cr.", "The forces are those of the antiferromagnetic state that was calculated, at 0 K. Heat that the spins carry is left out, and so is their scattering of phonons. That scattering would lower the lattice's part, above all where the spins are disordered. In our test at 300 K, MnF₂, MnO and MnTe, and NiO and Fe₂O₃ with a U, came out at 0.7 to 1.4 times their measured conductivities, but Cr₂O₃ at 3.4 times.", "The strongest bonds set the cubic forces' share, which says little of a loosely held atom.", "The carriers' medians are weighted by the heat that each mode carries, and that of the free path needn't be the product of the other two. These medians follow whichever modes still carry the heat, so more scattering can raise them.", "The carriers' speed along a direction is only its part that way, and the figures that name no direction are of the mean.", "Branches are counted from the lowest at each wavevector.", "The phonons' mesh has 273 wavevectors, and a listed mode's share of the heat is that of all its equivalent wavevectors together. The modes nearest Γ also stand for the longer waves that the mesh misses, so their shares, and those of the lowest frequencies, depend on the mesh.", "Tunnelling between branches is in the conductivity, and is left out of the shares of the heat and of the medians.", "The 4f levels of Sm, which scatter phonons and hold heat in a real crystal, are left out.", "The heat capacity and the diffusivity too are the vibrations' alone.", "Wavevectors q are in the reciprocal axes of the conventional cell.", "Our tests of these vibrations against measurement had no crystal with a partly filled 4f shell in the core.", "The remaining notes are on the crystal's structure and ground state.", "The measured crystal that matches it was made under high pressure, and may be only metastable at normal pressure.", "Sm is calculated as trivalent, with its 4f electrons held in the core, so their moment and levels are left out. Its PAW file is pslibrary's, regenerated with an added f projector that was set by agreement with VASP.", "Sm's empty 4f level may really lie below the conduction band, and narrow the gap.", "r²SCAN can choose the wrong magnetic order, or give one to a crystal that really has none."], "caution": "The crystal's structure or ground state is in some doubt; see the notes after the results.", "values": {"conductivity_W_per_m_K": 4.4, "conductivity_by_axis_W_per_m_K": {"a": 2.8, "b": 7.1, "c": 3.4}, "isotopically_pure_conductivity_W_per_m_K": 4.5, "conductivity_in_100_nm_grains_W_per_m_K": 3.1, "conductivity_by_axis_within_one_100_nm_grain_W_per_m_K": {"a": 1.8, "b": 5.2, "c": 2.2}, "frequency_below_which_heat_is_carried_in_100_nm_grains_cm-1": {"50%": 83, "90%": 232}, "percent_of_heat_by_the_lowest_three_branches_in_100_nm_grains": 37, "lattice_thermal_diffusivity_mm2_per_s": 2.2, "isochoric_heat_capacity_MJ_per_m3_K": 1.99, "heat_carriers": {"median_free_path_nm": 34, "median_speed_km_per_s": 2.8, "median_lifetime_ps": 11, "percent_of_heat_capacity_that_carries_half_the_heat": 0.85}, "heat_carriers_along_the_best_direction": {"median_speed_km_per_s": 2.0, "median_lifetime_ps": 6.2, "percent_of_heat_capacity_that_carries_half_the_heat": 1.6}, "heat_carriers_along_the_worst_direction": {"median_speed_km_per_s": 2.0, "median_lifetime_ps": 14, "percent_of_heat_capacity_that_carries_half_the_heat": 0.27}, "frequency_below_which_heat_is_carried_cm-1": {"50%": 59, "90%": 191}, "percent_of_heat_by_frequency_cm-1": {"0 to 50": 38, "50 to 100": 31, "100 to 150": 15, "150 to 200": 8, "200 to 250": 2, "250 to 300": 4, "over 300": 2}, "percent_of_heat_by_branch": {"1": 17, "2": 17, "3": 17, "4": 5, "5": 10, "6": 1, "7 to 60": 34}, "modes_that_carry_the_most_heat": [{"branch": 3, "at": "q = (0, 1/13, 0)", "equivalent_wavevectors": 2, "frequency_cm-1": 40, "speed_km_per_s": 5.7, "lifetime_ps": 56, "percent_of_heat": 6.1}, {"branch": 3, "at": "q = (0, 0, 1/3)", "equivalent_wavevectors": 2, "frequency_cm-1": 49, "speed_km_per_s": 5.4, "lifetime_ps": 21, "percent_of_heat": 2.8}, {"branch": 3, "at": "q = (1/7, 1/13, 0)", "equivalent_wavevectors": 4, "frequency_cm-1": 52, "speed_km_per_s": 5.2, "lifetime_ps": 18, "percent_of_heat": 2.7}, {"branch": 3, "at": "q = (1/7, 0, 0)", "equivalent_wavevectors": 2, "frequency_cm-1": 30, "speed_km_per_s": 4.7, "lifetime_ps": 40, "percent_of_heat": 2.6}, {"branch": 2, "at": "q = (1/7, 1/13, 1/3)", "equivalent_wavevectors": 8, "frequency_cm-1": 43, "speed_km_per_s": 3.2, "lifetime_ps": 22, "percent_of_heat": 2.5}, {"branch": 5, "at": "q = (1/7, 0, 1/3)", "equivalent_wavevectors": 4, "frequency_cm-1": 59, "speed_km_per_s": 5.0, "lifetime_ps": 14, "percent_of_heat": 2.5}, {"branch": 5, "at": "q = (0, 1/13, 1/3)", "equivalent_wavevectors": 4, "frequency_cm-1": 61, "speed_km_per_s": 5.1, "lifetime_ps": 14, "percent_of_heat": 2.3}, {"branch": 2, "at": "q = (0, 1/13, 1/3)", "equivalent_wavevectors": 4, "frequency_cm-1": 38, "speed_km_per_s": 3.3, "lifetime_ps": 29, "percent_of_heat": 2.1}], "heat_capacity_weighted_anharmonic_linewidth_percent_of_frequency": 1.2, "cubic_forces_at_classical_thermal_displacements_percent_of_harmonic": 15, "four_phonon_percent_of_heat_carrying_phonons_scattering": 5, "tunnelling_percent_of_conductivity": 5}, "structure": {"cell": {"a": 7.668, "b": 3.749, "c": 13.037}, "sites": [["Sm", "4c", 0.0908, 0.25, 0.1712], ["Cr", "4c", 0.345, 0.25, 0.949], ["S", "4c", 0.1943, 0.25, 0.7894], ["S", "4c", 0.3394, 0.25, 0.5058], ["S", "4c", 0.4833, 0.25, 0.1113]], "relaxed_in": "r²SCAN", "starting_structure": "a measured one from the Crystallography Open Database"}, "ground_state": {"method": "r²SCAN", "program": "our DFT code", "energy_above_hull_meV_per_atom": 0, "magnetic_order_without_4f_moments": "antiferromagnetic"}, "notes_on_the_results": {"notes": ["The conductivity would be 5% higher without four-phonon scattering, and unchanged in the relaxation-time approximation.", "Our own correction for the longest sound waves, which phono3py's mesh samples poorly, gives 15% of the conductivity.", "The grains' walls are taken to scatter every phonon. The conductivity in grains includes 0.21 W/(m K) of tunnelling, which was calculated again with the walls' scattering added to the modes' widths. The values by axis within one grain include tunnelling.", "Tunnelling isn't calculated again for the mean values without four-phonon scattering and with one isotope of each element, but is held at 0.21 W/(m K).", "By the fitted force constants, the lowest optical mode at Γ is 63 cm⁻¹, moving the atoms mostly along a, with 92% of its kinetic energy on Sm; and the lowest mode of the waves that double the cell, at q = (0, 0, 1/2), is 39 cm⁻¹, moving the atoms mostly along a, with 59% of its kinetic energy on Sm, 27% on S and 14% on Cr. Under 40 cm⁻¹ the fit can be off by tens of cm⁻¹, and can hide a weak instability. A mode can be low because its atoms are heavy, so these shares needn't show which atom is held most loosely.", "A separate calculation of its harmonic spectrum, by frozen waves, found no imaginary mode at its own wavevectors.", "The remaining notes are on the crystal's structure and ground state.", "Against the structure on which the magnetic orders were first compared, the lowest one's relaxation strains the crystal by up to 1.6% and shifts atoms by up to 0.07 Å.", "Without a U, the gap in r²SCAN of a compound with moments on an open d shell can be several times too narrow."]}, "run_times": {"this_property": ["Drawing of randomly displaced supercells: 2 s on 4 vCPUs (AMD EPYC).", "Our DFT code, r²SCAN single point, 74 runs (spin-polarised): from 22 s (60 atoms, 2×2×2 k-mesh) to 1.9 min (100 atoms, 12 k-points) on 16 vCPUs (AMD EPYC), summing to 62 min.", "Our DFT code, PBEsol+U single point, 12 runs (20 atoms, spin-polarised): from 21 s (16 k-points, light settings) to 53 s (24 k-points) on 4 vCPUs (AMD EPYC), summing to 7.1 min.", "Our DFT code, PBEsol+U single point, 2 runs (20 atoms, spin-polarised): 34 s (112 k-points) and 49 s (128 k-points) on 16 vCPUs (AMD EPYC).", "Our DFT code, PBEsol+U search for the lowest filling of the orbitals, 2 runs (20 atoms, 8 k-points, spin-polarised, light settings): 12 to 14 s each on 4 vCPUs (AMD EPYC).", "Our DFT code, PBEsol+U relaxation (20 atoms, 60 k-points, spin-polarised, 7 steps): 2.7 min on 16 vCPUs (AMD EPYC).", "Our DFT code, PBEsol+U single point with band energies, 2 runs (20 atoms, 112 k-points, spin-polarised): 39 s (bands at 4 k-points) and 77 s (bands at 96 k-points) on 16 vCPUs (AMD EPYC).", "Our DFT code, PBEsol+U DFPT permittivity and Born charges with their ground state (20 atoms, 112 k-points, 1,080-point k-mesh for the field's response in a reduced basis, spin-polarised): 11 min on 32 vCPUs (AMD EPYC).", "phono3py and FourPhonon, phonon Boltzmann transport with three-phonon scattering and randomly sampled four-phonon processes, after a fit of force constants to given forces (20 atoms, 273 three-phonon q-points): 12 min on 16 vCPUs (AMD EPYC).", "Together these used 28 vCPU-hours."]}}